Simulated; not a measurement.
{"formula": "BaLa2Cr2TiO9", "space_group": "Cmmm", "property": "effective masses", "method": {"name": "r²SCAN+U without spin–orbit coupling or phonons, as the bare bands' conductivity masses, averaged over each edge's carriers at 300 K", "program": "The DFT code and BoltzTraP2 26.3.1"}, "notes": ["A carrier's mass is the harmonic mean over directions.", "The distance to the next band is the least at one k-point, among the states within 0.1 eV of the edge.", "The moments are held in their order, which a real crystal may have lost at 300 K. Another order, even of nearly the same energy, can halve or double a heavy mass.", "Values are capped at 50 mₑ. A heavier mass is only rough, and the interpolation's noise can make it far too light.", "These masses can depend strongly on the U, and with the same U two codes differed by a quarter in one of our tests. Real carriers in such a crystal may hop as small polarons, which are left out.", "The remaining notes are on the crystal's structure and ground state.", "In our tests on oxides, the gap in r²SCAN with a U missed measured ones by 0.5 eV on average, and was about as often too wide as too narrow.", "r²SCAN+U can choose the wrong magnetic order, or give one to a crystal that really has none."], "caution": "Some of these results are doubtful; see the notes after them.", "values": {"electron_mass_mₑ": 3.8, "electron_masses_by_direction_mₑ": {"along c": 1.3, "along b": "over 50", "along a": "over 50"}, "electron_density_of_states_mass_mₑ": 10, "effective_density_of_conduction_states_at_300_K_per_cm3": 8.1e+20, "distance_to_the_next_conduction_band_of_its_spin_eV": 0.08, "hole_mass_mₑ": 4.2, "hole_masses_by_direction_mₑ": {"along a": 2.9, "along c": 4.9, "along b": 6.3}, "hole_density_of_states_mass_mₑ": 5.4, "effective_density_of_valence_states_at_300_K_per_cm3": 3.1e+20, "distance_to_the_next_valence_band_of_its_spin_eV": 0.0}, "structure": {"cell": {"a": 5.571, "b": 16.546, "c": 3.916}, "sites": [["Ba", "2a", 0, 0, 0], ["La", "4i", 0, 0.329, 0], ["Cr", "4j", 0, 0.1672, 0.5], ["Ti", "2c", 0.5, 0, 0.5], ["O", "2b", 0.5, 0, 0], ["O", "4f", 0.25, 0.25, 0.5], ["O", "4i", 0, 0.1738, 0], ["O", "8q", 0.2375, 0.4135, 0.5]], "relaxed_in": "r²SCAN+U (U = 1 eV on Cr and 1.4 eV on Ti)", "starting_structure": "a calculated one from the Materials Project"}, "ground_state": {"method": "r²SCAN+U", "program": "dft", "energy_above_hull_meV_per_atom": 19, "magnetic_order": "antiferromagnetic"}, "notes_on_the_results": {"notes": ["Electrons: 1.28 mₑ along c, 240 along b and 320 along a, with a harmonic mean of 3.79. Their density-of-states mass, with all bands and valleys, is 10.2 mₑ. At the edge's own wavevector, the next band of its spin lies 0.12 eV higher. Among the states within 0.1 eV of the edge, that vertical distance falls to about 0.08 eV.", "The magnetic cell is twice as large as the crystal's primitive cell. That folds the bands, so the next band can be the same one, brought from another wavevector."], "on_the_method": {"known_error": "We have no test on magnets or on bands as narrow as its electrons' and holes', whose masses depend strongly on the functional and the U, and whose real carriers often hop as small polarons."}}, "run_times": {"this_property": ["r²SCAN+U single point with band energies, 5 runs (30 atoms, 120 k-points, spin-polarised): from 41 s (bands at 34 k-points) to 2.4 min (bands at 320 k-points) on 16 vCPUs (AMD EPYC), summing to 9.3 min.", "BoltzTraP2, band interpolation and Boltzmann transport (30 atoms, 20 bands, 456 irreducible k-points): 9 s on 4 vCPUs (AMD EPYC).", "Together these used 2.5 vCPU-hours."]}}